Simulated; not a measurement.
{"formula": "Cs2PbNb6Cl18", "space_group": "R-3", "property": "refractive index and optical absorption", "method": {"name": "r²SCAN+rVV10 by independent particles, moved to HSE06's gap, without excitons, local fields, phonons or spin–orbit coupling", "program": "dft", "known_error": "In our tests on 54 crystals with direct gaps over 1.2 eV, it missed the refractive index measured below the gap by 3% on average, while Abbe numbers were about a quarter too high, and absorption near the edge was often only half the measured."}, "notes": ["If p, d or f levels of Pb form a band edge, spin–orbit coupling mixes them, which can brighten a weak or forbidden transition, though not one that parity forbids.", "The onsets share the error of HSE06's gap. We have no test on such crystals, and in our tests on other compounds of early transition metals HSE06 was usually wider than the measured gap, mostly an edge of absorption, by 0.4 to 1.0 eV.", "In our tests on five halides of Tl or Pb, HSE06's gap with the coupling was 0.4 to 1.0 eV narrower than the measured one.", "Coordinates of k are in the reciprocal axes of the conventional cell."], "caution": "The crystal's structure or ground state is in some doubt; see the notes after the results.", "values": {"refractive_index_at_long_wavelengths": 2.49, "electronic_permittivity": 6.22, "refractive_index_at_589_nm": 2.02, "refractive_index_at_589_nm_by_polarisation": {"across c": 1.99, "along c": 2.08}, "birefringence_at_long_wavelengths": 0.01, "birefringence_at_589_nm": 0.081, "abbe_number": null, "onset_of_direct_absorption_at_1_per_μm_eV": 1.62, "onset_above_band_gap_eV": 0.04, "onset_of_direct_absorption_at_10_per_μm_eV": 1.63, "direct_absorption_at_589_nm_per_μm": 0, "efficiency_of_an_ideal_solar_cell_0.5_μm_thick_by_direct_absorption_percent": 15.7}, "structure": {"cell": {"a": 9.451, "c": 26.162}, "sites": [["Cs", "6c", 0, 0, 0.2771], ["Pb", "3a", 0, 0, 0], ["Nb", "18f", 0.0347, 0.1934, 0.5454], ["Cl", "18f", 0.0303, 0.2625, 0.9364], ["Cl", "18f", 0.0405, 0.2286, 0.3924], ["Cl", "18f", 0.0629, 0.2526, 0.166]], "relaxed_in": "r²SCAN+rVV10", "starting_structure": "a measured one from the Crystallography Open Database"}, "ground_state": {"method": "r²SCAN+rVV10", "program": "dft", "energy_above_hull_meV_per_atom": 0, "magnetic_order": "none"}, "notes_on_the_results": {"notes": ["Every transition is moved up by 0.40 eV, which makes the least direct gap 1.62 eV, as in HSE06. The band gap in HSE06 is 1.58 eV, and without phonons nothing is absorbed between the two.", "The transition across r²SCAN+rVV10's least direct gap, at the zone-boundary point k = (0, 0, 1.5), is weak: its Kane energy 2|p|²/m is 0.84 eV, as a mean over polarisations (0.85 across c and 0.84 along c). That is summed over the 3 transitions within about 0.03 eV of the lowest. The first transition at that point whose mean Kane energy is 1 eV or more lies 1.54 eV higher. But absorption is strong just above that gap, so the transition across the least direct gap doesn't describe the edge.", "Up to 9 eV, the mean ε₂, smoothed, has 6 peaks, of which the lowest in energy and the most prominent are 10 at 1.7 eV, 9.3 at 3.2 eV, 9.9 at 4.7 eV and 6.0 at 6.5 eV.", "The mean index rises by 1.9115 from 656 to 486 nm, for an Abbe number of 0.5, which doesn't count, since the crystal absorbs at or near those wavelengths.", "Sunlight (AM1.5G) offers 26.3 mA/cm² above the band gap of 1.58 eV, of which a film 500 nm thick on a mirror, with no reflection at its front, absorbs 13.5. With only the radiative loss of a perfect absorber with that gap, a film's efficiency would be 15.7%.", "The remaining notes are on the crystal's structure and ground state.", "Spin–orbit coupling narrows the gap in r²SCAN+rVV10 little, if at all. In our tests on such compounds of Pb, Bi or Po, that gap was typically 20 to 30% narrower than HSE06's, which may itself be too wide."]}, "run_times": {"this_property": ["HSE06 single point with band energies (27 atoms, 25 k-points, bands at 4 k-points): 70 s on 16 vCPUs (AMD EPYC).", "r²SCAN+rVV10 single point with independent-particle optics, 2 runs (27 atoms, 3×3×3 k-mesh): 33 s (1 k-point for the optics, 70 empty bands) and 19 min (153 empty bands) on 16 vCPUs.", "Together these used 5.6 vCPU-hours."]}}